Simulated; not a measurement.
{"series": "Selective deposition: Ru(tmm)(CO)₃ [tricarbonyl(trimethylenemethane)ruthenium] on a layer of each inhibitor on hydroxylated wurtzite ZnO(0001), with 5.6 bridging OH per nm²", "what_changes": "the inhibitor", "about": "These values are gathered from the members' own records, and the series may have further members that aren't given here. A pair of members is compared in the methods that have both. The methods disagree on it if two put it in opposite orders, each by more than any stated margin, and it's otherwise too close to tell if one is within that margin. Signs are counted likewise. A percentage is null where the mean size is within the margin. Agreement between methods doesn't show that they're right.", "quantities": [{"quantity": "the whole precursor's adsorption energy on the full layer, in eV", "methods_and_checks": ["Plane-wave PAW DFT on slabs in the DFT code. Learned potentials proposed the structures, r²SCAN+rVV10 converged them, and any other method is a single point on those. Energies have no zero-point terms. Each member has the fastest of its searched reactions, by transition-state theory at 250 °C and 10 Pa, so the sort can change along the series. A product can fall back until its by-product leaves, or until a further step uses it up, which is assumed to take a second. An H atom that splits off an arriving molecule on a metal is assumed not to return. The layer is one packing in a small periodic cell, on an ideal slab, and a missing molecule repeats in every cell. A real layer has a range of gaps, and boundaries and dirt, and can spread aside to make room. A co-reactant can also change it, as by hydrolysing a silane's remaining ligands. So these numbers don't say whether a real film grows. No barrier in a layer has been checked against a measurement. Forty cases on layers were searched again, from another seed and with twice the effort. In r²SCAN+rVV10, 76 bound states moved by 0.06 eV on average (5% of the binding), and three were lower by 0.2 to 0.9 eV. 126 reactions' tops moved by 0.15 eV (13% of their mean distance from the gas's level): 12 were lower by 0.2 to 1.3 eV, and 14 higher by 0.2 to 1.0. So the fastest rate at 250 °C moved over a hundredfold on 17 of 75 faces. Both searches share their potentials and their rules for sites, and can miss the same path. These are calculated steps on ideal slabs, and no forecast of whether or where a film grows, even where the methods agree. A rule that we built on such steps called 22 of 50 published cases of selective deposition rightly (44%), where always saying “no selectivity” gets 25."], "members": [{"member": "SiMe₃(NMe₂) [(dimethylamino)trimethylsilane]", "r²SCAN+rVV10": -0.38, "rev-vdW-DF2": -0.33, "optB88-vdW": -0.51, "HSE06-D3(BJ)": -0.41}]}, {"quantity": "the energy of the fastest reaction's top on the full layer, from the reactants, in eV", "methods_and_checks": ["Plane-wave PAW DFT on slabs in the DFT code. Learned potentials proposed the structures, r²SCAN+rVV10 converged them, and any other method is a single point on those. Energies have no zero-point terms. Each member has the fastest of its searched reactions, by transition-state theory at 250 °C and 10 Pa, so the sort can change along the series. A product can fall back until its by-product leaves, or until a further step uses it up, which is assumed to take a second. An H atom that splits off an arriving molecule on a metal is assumed not to return. The layer is one packing in a small periodic cell, on an ideal slab, and a missing molecule repeats in every cell. A real layer has a range of gaps, and boundaries and dirt, and can spread aside to make room. A co-reactant can also change it, as by hydrolysing a silane's remaining ligands. So these numbers don't say whether a real film grows. No barrier in a layer has been checked against a measurement. Forty cases on layers were searched again, from another seed and with twice the effort. In r²SCAN+rVV10, 76 bound states moved by 0.06 eV on average (5% of the binding), and three were lower by 0.2 to 0.9 eV. 126 reactions' tops moved by 0.15 eV (13% of their mean distance from the gas's level): 12 were lower by 0.2 to 1.3 eV, and 14 higher by 0.2 to 1.0. So the fastest rate at 250 °C moved over a hundredfold on 17 of 75 faces. Both searches share their potentials and their rules for sites, and can miss the same path. These are calculated steps on ideal slabs, and no forecast of whether or where a film grows, even where the methods agree. A rule that we built on such steps called 22 of 50 published cases of selective deposition rightly (44%), where always saying “no selectivity” gets 25."], "members": [{"member": "SiMe₃(NMe₂) [(dimethylamino)trimethylsilane]", "note": "Ru(tmm)(CO)₃ → RuC₇H₆O₃*, with new covalent bonds. Somewhere on its path other bonds changed too, or an inhibitor was pushed up.", "rev-vdW-DF2": 1.61, "optB88-vdW": 1.36, "HSE06-D3(BJ)": 1.44}]}, {"quantity": "the whole precursor's adsorption energy on the layer with one molecule missing, in eV", "methods_and_checks": ["Plane-wave PAW DFT on slabs in the DFT code. Learned potentials proposed the structures, r²SCAN+rVV10 converged them, and any other method is a single point on those. Energies have no zero-point terms. Each member has the fastest of its searched reactions, by transition-state theory at 250 °C and 10 Pa, so the sort can change along the series. A product can fall back until its by-product leaves, or until a further step uses it up, which is assumed to take a second. An H atom that splits off an arriving molecule on a metal is assumed not to return. The layer is one packing in a small periodic cell, on an ideal slab, and a missing molecule repeats in every cell. A real layer has a range of gaps, and boundaries and dirt, and can spread aside to make room. A co-reactant can also change it, as by hydrolysing a silane's remaining ligands. So these numbers don't say whether a real film grows. No barrier in a layer has been checked against a measurement. Forty cases on layers were searched again, from another seed and with twice the effort. In r²SCAN+rVV10, 76 bound states moved by 0.06 eV on average (5% of the binding), and three were lower by 0.2 to 0.9 eV. 126 reactions' tops moved by 0.15 eV (13% of their mean distance from the gas's level): 12 were lower by 0.2 to 1.3 eV, and 14 higher by 0.2 to 1.0. So the fastest rate at 250 °C moved over a hundredfold on 17 of 75 faces. Both searches share their potentials and their rules for sites, and can miss the same path. These are calculated steps on ideal slabs, and no forecast of whether or where a film grows, even where the methods agree. A rule that we built on such steps called 22 of 50 published cases of selective deposition rightly (44%), where always saying “no selectivity” gets 25."], "members": [{"member": "SiMe₃(NMe₂) [(dimethylamino)trimethylsilane]", "r²SCAN+rVV10": -0.86, "rev-vdW-DF2": -0.67, "optB88-vdW": -0.99, "HSE06-D3(BJ)": -0.86, "ωB97M-V": -0.9}]}, {"quantity": "the energy of the fastest reaction's top on the layer with one molecule missing, from the reactants, in eV", "methods_and_checks": ["Plane-wave PAW DFT on slabs in the DFT code. Learned potentials proposed the structures, r²SCAN+rVV10 converged them, and any other method is a single point on those. Energies have no zero-point terms. Each member has the fastest of its searched reactions, by transition-state theory at 250 °C and 10 Pa, so the sort can change along the series. A product can fall back until its by-product leaves, or until a further step uses it up, which is assumed to take a second. An H atom that splits off an arriving molecule on a metal is assumed not to return. The layer is one packing in a small periodic cell, on an ideal slab, and a missing molecule repeats in every cell. A real layer has a range of gaps, and boundaries and dirt, and can spread aside to make room. A co-reactant can also change it, as by hydrolysing a silane's remaining ligands. So these numbers don't say whether a real film grows. No barrier in a layer has been checked against a measurement. Forty cases on layers were searched again, from another seed and with twice the effort. In r²SCAN+rVV10, 76 bound states moved by 0.06 eV on average (5% of the binding), and three were lower by 0.2 to 0.9 eV. 126 reactions' tops moved by 0.15 eV (13% of their mean distance from the gas's level): 12 were lower by 0.2 to 1.3 eV, and 14 higher by 0.2 to 1.0. So the fastest rate at 250 °C moved over a hundredfold on 17 of 75 faces. Both searches share their potentials and their rules for sites, and can miss the same path. These are calculated steps on ideal slabs, and no forecast of whether or where a film grows, even where the methods agree. A rule that we built on such steps called 22 of 50 published cases of selective deposition rightly (44%), where always saying “no selectivity” gets 25."], "members": [{"member": "SiMe₃(NMe₂) [(dimethylamino)trimethylsilane]", "note": "Ru(tmm)(CO)₃ → RuC₇H₆O₃*, with new covalent bonds, where the product has changes beyond this equation (1 C–H bond formed with the surface's H). Somewhere on its path other bonds changed too, or an inhibitor was pushed up.", "r²SCAN+rVV10": -0.11, "rev-vdW-DF2": 0.1, "optB88-vdW": -0.14, "HSE06-D3(BJ)": -0.16, "ωB97M-V": 0.08}]}]}